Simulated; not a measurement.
{"formula": "MgNi4As2", "space_group": "P4_2/mnm", "property": "optical response and colour of a metal", "method": {"name": "r²SCAN", "program": "dft", "known_error": "In our tests on 21 metals, its reflectance near 633 nm missed the measured one by 4 percentage points in the median, but by 19 to 28 in copper, TiN and AuAl₂, and in an earlier test by 38 in VN."}, "notes": ["The spectrum is that of independent particles, without local fields or spin–orbit coupling. The free electrons' damping isn't calculated, but taken as 0.1 eV. The transitions between bands are smeared by 0.1 eV, and their lifetimes, which would smooth peaks and dips, are left out.", "A reflectance is a flat surface's at normal incidence, and the colour is that of its mirror reflection in daylight. They and ε are means over polarisations. The film is free-standing and has that mean ε, and the sunlight is AM1.5G. The sphere is far smaller than the wavelength, and a value for a range is a mean over photon energy. The dip is the lowest clear local minimum from 390 to 750 nm, and its place is only rough.", "The lowest plasmon is taken as the first energy at which ε₁ rises through zero with an ε₂ under 2, or under 5 if that zero is sharp. The strongest peak of energy loss can lie far higher. Over 8 eV ε₁ often grazes zero, so the plasmon can be many eV wide, and another zero could have counted. Its energy hasn't been tested against measurement."], "structure": {"cell": {"a": 7.146, "c": 3.644}, "sites": [["Mg", "2a", 0, 0, 0], ["Ni", "8i", 0.1652, 0.5782, 0], ["As", "4f", 0.2733, 0.2733, 0]], "relaxed_in": "r²SCAN", "starting_structure": "a calculated one, made by putting other elements into a structure from the Materials Project or the Crystallography Open Database and relaxing it with the learned potential PET-OMat"}, "values": {"unscreened_plasma_energy_of_free_electrons_eV": 3.6, "least_unscreened_plasma_energy_over_polarisations_eV": 3.24, "polarisation_of_plasmon_and_onset": "along c", "lowest_plasmon_eV": 18.21, "interband_onset_eV": null, "reflectance_percent": {"450 nm": 45, "550 nm": 48, "633 nm": 54, "650 nm": 55}, "permittivity_at_633_nm": {"ε1": -3.6, "ε2": 15}, "dip_in_reflectance": {"wavelength_nm": 510, "reflectance_percent": 44}, "interband_ε2": {"0.5 eV": 104, "0.75 eV": 62, "1 eV": 49, "1.25 eV": 27, "1.5 eV": 19, "2 eV": 14, "3 eV": 13, "5 eV": 6.5}, "plasmonic_quality_−ε1/ε2_at_633_nm": 0.25, "colour_CIELAB": {"L*": 75, "a*": 6, "b*": 4, "C*": 7}, "sunlight_absorbed_by_an_opaque_piece_percent": 40, "daylight_through_a_10_nm_film_percent": 34, "width_of_hyperbolic_range_eV": 0.0, "absorption_of_a_small_sphere_in_water_um2_per_um3": {"400 to 700 nm": 19, "700 to 1350 nm": 5.7}, "mean_interband_ε2_from_800_to_2500_nm": 50}, "ground_state": {"method": "r²SCAN", "program": "dft", "energy_above_hull_meV_per_atom": 11, "magnetic_order": "none"}, "notes_on_the_results": {"notes": ["The free electrons' plasma energy is 3.60 eV (3.2 across c and 4.2 along c). The plasmon is given for light polarised along c, where the crystal conducts best. That polarisation's ε₁ first rises through zero at 2.48 eV, but with an ε₂ of 12 that is too damped to count as a plasmon. The lowest zero that is sharp, or has little loss, is the plasmon at 18.21 eV.", "Up to 8 eV, the mean ε₂ of the transitions between bands has local peaks of 109 at 0.6 eV and 7.2 at 7.2 eV. For light polarised along c, the ε₂ of the transitions between bands is already over 1 at 0.3 eV, the lowest energy that is looked at, so no onset is given. A clear window, in which it stays under 1 just above the plasmon, is looked for only where the plasmon lies under 5 eV.", "At 633 nm, depending on the polarisation, it reflects 56% across c and 50% along c, a contrast of 6 points.", "Between 0.5 and 5 eV, a small sphere of it in water absorbs with its most prominent peak at 4.04 eV, where its cross-section for each volume is 63 μm² per μm³ and ε is −1.6 + 6.0i for the polarisation that absorbs most. The sphere's plasmon needs ε₁ near −3.5 and a small ε₂.", "From 6.71 eV to 7.35 eV, ε₁ is negative for one polarisation and positive for another, and that is the widest of several such stretches. But to count as hyperbolic it has to be larger in size than ε₂ in both, and no such range is 0.05 eV wide. Within that stretch it comes nearest at 7.16 eV, where ε is 0.70 + 7.6i across c and −0.55 + 6.3i along c."]}, "run_times": {"this_property": ["r²SCAN single point with independent-particle optics (14 atoms, 288 k-points, 72-point k-mesh for the optics, 213 bands, k·p interpolation between the k-points): 73 s on 4 vCPUs (AMD EPYC 9R45)."]}}